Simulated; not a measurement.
{"formula": "ScTaNi2Sn2", "space_group": "R3m", "property": "band gap under pressure", "method": {"name": "r²SCAN, from cells of slightly less and more volume with the shape and atoms relaxed, at 0 K", "program": "dft", "known_error": "In our tests of r²SCAN on nine mostly stiff crystals without moments, the gap's dE/d ln V was on average 1.0 eV from the measured one and its dE/dP 7 meV per GPa, though a soft crystal's error per GPa can be many times that."}, "notes": ["The slopes leave out spin–orbit coupling, which can change them.", "The remaining notes are on the crystal's structure and ground state.", "In an intermetallic compound, boride, carbide or silicide of a transition metal, the gap in r²SCAN can be too wide as well as too narrow."], "caution": "Some of these results are doubtful; see the notes after them.", "structure": {"cell": {"a": 4.25, "c": 20.912}, "sites": [["Sc", "3a", 0, 0, 0], ["Ta", "3a", 0, 0, 0.4976], ["Ni", "3a", 0, 0, 0.3789], ["Ni", "3a", 0, 0, 0.8698], ["Sn", "3a", 0, 0, 0.249], ["Sn", "3a", 0, 0, 0.7489]], "relaxed_in": "r²SCAN", "starting_structure": "a calculated one, made by putting other elements into a structure from the Materials Project or the Crystallography Open Database and relaxing it with the learned potential PET-OMat"}, "values": {"gap_slope_with_pressure_meV_per_GPa": 1.0, "gap_slope_with_log_volume_eV": -0.14, "least_direct_gap_slope_with_log_volume_eV": -0.84, "hydrostatic_bulk_modulus_GPa": 132}, "ground_state": {"method": "r²SCAN", "program": "dft", "energy_above_hull_meV_per_atom": 0, "band_gap_eV": 0.52, "band_gap_with_spin_orbit_eV": 0.45, "magnetic_order": "none"}, "notes_on_the_results": {"notes": ["With 2% less and more volume (steps of 0.02 in ln V), and the shape and atoms relaxed, the pressure changes by +2.77 and −2.52 GPa, which is a bulk modulus of 132 GPa. Each 1% of volume changes a by 0.32% and c by 0.36%.", "The r²SCAN gap changes by +3 meV when squeezed and by −2 meV when stretched, so dE/d ln V is −0.14 eV and dE/dP is 1.0 meV per GPa.", "The least direct gap changes by +17 meV when squeezed and by −17 meV when stretched, so its dE/d ln V is −0.84 eV and its dE/dP is 6.4 meV per GPa.", "A slope of under 1 eV in the volume is within the method's error, so even its sign is unsure."]}, "run_times": {"this_property": ["r²SCAN relaxation in a fixed cell, 5 runs (6 atoms, 392 k-points): from 21 s (3 steps) to 26 s (4 steps) on 4 vCPUs (AMD EPYC), summing to 2.0 min.", "r²SCAN single point with band energies, 3 runs (6 atoms, 242 k-points, bands at 41 k-points): 11 to 15 s each on 4 vCPUs (AMD EPYC), summing to 38 s.", "Together these used 11 vCPU-minutes."]}}